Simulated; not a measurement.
{"formula": "Cu3VTe3S", "space_group": "R3m", "property": "point defect", "of": {"defect": "Cu on V's site"}, "method": {"name": "HSE06 supercell at one k-point, with the atoms held where r²SCAN left them after a search in PBEsol, and corrected for its size", "program": "VASP 6.6.1, with our DFT code for the band gap and the permittivities, and pydefect 0.10.1 for the correction"}, "notes": ["Charges from +2 to −4 were calculated, in a supercell of 48 atoms whose images lie 9.9 Å apart. There, at one mean-value k-point, away from Γ, VASP relaxed 27 defect structures with PBEsol, and then, with r²SCAN, the best at each charge that the defect held. A relaxation stops, often at its first step in the second functional, once it is predicted to gain under 4 meV more in the first or 8 meV in the second, and that gain is counted. One that runs out of steps may have up to 50 meV left. The size correction (after Kumagai and Oba) uses a static permittivity of 9.6 to 10.3 by axis.", "Where Cu has a partly filled d or f shell, its levels are less sure, since its structures and spins come from semilocal functionals, and a hybrid too can misplace such a shell.", "Each charge's spin was chosen at a k-point that splits degenerate levels, and in PBEsol unless another came close there, so a higher one may be the true one. Only the nearest neighbours are listed, so longer bonds may be left out.", "The remaining notes are on the crystal's structure and ground state.", "r²SCAN puts Cu's and Ag's filled d levels too high, so such a compound's gap is typically 0.6 to 1.1 eV too narrow, and can close."], "caution": "Some of these results are doubtful; see the notes after them.", "values": {"host_band_gap_eV": 1.05}, "structure": {"cell": {"a": 8.055, "c": 10.308}, "sites": [["Cu", "9b", 0.1599, 0.8401, 0], ["V", "3a", 0, 0, 0.1677], ["Te", "9b", 0.1727, 0.8273, 0.2496], ["S", "3a", 0, 0, 0.9538]], "relaxed_in": "r²SCAN", "starting_structure": "a calculated one, made by putting other elements into a structure from the Materials Project or the Crystallography Open Database and relaxing it with the learned potential PET-OMat"}, "ground_state": {"method": "r²SCAN", "program": "our DFT code", "energy_above_hull_meV_per_atom": 3, "magnetic_order": "none"}, "notes_on_the_results": {"notes": ["VASP then ran HSE06 on five of the defect's structures and on the perfect cell, with the atoms held. Those are the states that were stable in r²SCAN or might become so, with any other spin that lay lowest in PBEsol but that neither of the two could hold, and the hybrid hasn't tested any other charge. The valence-band top is the perfect cell's highest level, moved by r²SCAN's step from its k-point to the true top, and the gap of 1.0 eV is HSE06's by our DFT code. These values leave out spin–orbit coupling, which narrows the ground state's gap by 0.04 eV.", "As the Fermi level rises through the gap, the defect's charge goes from 0 to −1, then −2. (0/−1) lies 0.08 eV above the valence-band top and 0.97 eV below the conduction-band bottom. (−1/−2) lies 0.70 eV above the valence-band top and 0.35 eV below the conduction-band bottom. No positive state was found to be stable in the gap (though the crossing (+1/0) lies only 0.25 eV inside the valence band).", "Counting from the valence-band top, the study from r²SCAN's energies, in the same gap, has (0/−1) at 0.29 eV; (−1/−2) at 0.78 eV.", "At a charge of −2, with two unpaired electrons and 52% of the atoms' spin on two V, two Te, one Cu and one S, it has 1 S at 2.34 Å, 3 Te at 2.62 to 2.67 Å and 3 Cu at 2.64 to 2.83 Å, where V had 1 S at 2.20 Å, 3 Te at 2.55 Å and 3 Cu at 2.82 to 2.96 Å. At a charge of −1, with three unpaired electrons, it has 1 S at 2.27 Å, 3 Te at 2.61 Å and 3 Cu at 2.67 to 2.72 Å, where V had 1 S at 2.20 Å, 3 Te at 2.55 Å and 3 Cu at 2.82 Å. At a charge of 0, with two unpaired electrons and 60% of the atoms' spin on one Te, five V, one S and one Cu, it has 1 S at 2.27 Å, 3 Te at 2.57 to 2.61 Å and 3 Cu at 2.58 to 2.77 Å, where V had 1 S at 2.20 Å, 3 Te at 2.55 Å and 2 Cu at 2.82 Å, and lies 0.3 Å off the site.", "In r²SCAN another spin lay about as low at a charge of 0 and −1. The hybrid may not have been run with that spin, so such a charge may be more stable than it seems here."], "on_the_method": {"known_error": "This sort of defect wasn't checked systematically, but donors' levels deeper than 0.1 eV were 0.3 eV from measured ones on average, and anion vacancies' 0.5 eV."}}, "run_times": {"this_property": ["Our DFT code, HSE06 single point with band energies (8 atoms, 108 k-points, bands at 5 k-points): 1.9 min on 16 vCPUs (Intel Xeon).", "Our DFT code, HSE06 single point (8 atoms, 108 k-points): 52 s on 16 vCPUs (Intel Xeon).", "Our DFT code, r²SCAN single point with band energies (8 atoms, 108 k-points, bands at 4 k-points): 13 s on 4 vCPUs (Intel Xeon).", "Our DFT code, r²SCAN DFPT Γ-point phonons, permittivity and Born charges with their ground state (8 atoms, 112 k-points, 250-point k-mesh for the density and further k-points of its own for the field's response): 66 s on 16 vCPUs (AMD EPYC).", "pydefect, finite-size charge corrections, 35 runs: 2 to 4 s each on 4 vCPUs, summing to 90 s.", "Its runs, timed or not, include those on the perfect crystal, and the semilocal search for the defect's structures."]}}